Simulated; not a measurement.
{"formula": "BaMg2Au3", "space_group": "Cmcm", "property": "orbital make-up of the electronic states", "method": {"name": "r²SCAN, with Löwdin's projections of the states", "program": "our DFT code", "known_error": "In our tests on 61 crystals, our DFT code and VASP agreed within 0.05 eV on a centre and 1 point on a share nine times in ten, but another choice of orbitals often changes a share by 10 to 60% of itself, and typically moves a centre by 0.1 eV, or by 0.3 for an early metal's d and 0.7 for a metal's p."}, "notes": ["Our DFT code projects the states on free atoms' orbitals, made orthogonal by Löwdin's method, and our own script averages over energy, so counts and shares are approximate.", "A shell's centre is the mean energy of the middle 80% of its filled states, over all its element's atoms, and its marks are the means around their 10% and 90% points. Its count includes its share of the bonds, so a formally empty shell has one too.", "Energies are from the Fermi level, and states are counted down to −12 eV, or −17 for Ba 5p. A shell may have gaps between its marks, so its centre is a mean and needn't be a level. Weight in a distant band can pull a mark far out, and the centre too.", "Densities of states are of both spins, and are converged to about 5%, except beside narrow peaks and in dips. Those at the Fermi level are averaged over about 0.1 eV, so beside a steep edge they take in its tail.", "The empty d shell of Ba is projected on for the shares, and not for the counts.", "The d shell of Ba is wide enough to take in part of the neighbours' states, so its weight at the Fermi level can be too high.", "These states are calculated without spin–orbit coupling, which would split Au 5d and Ba 5p."], "caution": "Some of these results are doubtful; see the notes after them.", "values": {"filled_shells": {"Ba 5p": {"electrons_per_atom": 6.0, "centre_eV": -14.24, "lower_mark_eV": -14.4, "upper_mark_eV": -14.2}, "Au 5d": {"electrons_per_atom": 9.8, "centre_eV": -4.73, "lower_mark_eV": -5.8, "upper_mark_eV": -3.7}}, "states_at_the_fermi_level_per_eV_per_atom": 0.43, "mean_states_per_eV_per_atom_in_ranges_from_the_fermi_level": {"−1.5 to 0 eV": 0.3, "−0.3 to 0 eV": 0.33, "0 to 0.3 eV": 0.48, "0 to 1.5 eV": 0.48}, "shares_at_the_fermi_level_percent": {"Ba 5d": 32, "Au 5d": 5, "the rest": 63}, "states_at_the_fermi_level_per_eV_per_atom_of_its_element": {"Ba 5d": 0.82, "Au 5d": 0.043}}, "structure": {"cell": {"a": 11.161, "b": 8.724, "c": 5.926}, "sites": [["Ba", "4c", 0, 0.1849, 0.25], ["Mg", "8e", 0.298, 0, 0], ["Au", "4c", 0, 0.5755, 0.25], ["Au", "8g", 0.188, 0.7851, 0.25]], "relaxed_in": "r²SCAN", "starting_structure": "a calculated one from the Alexandria database"}, "ground_state": {"method": "r²SCAN", "program": "our DFT code", "energy_above_hull_meV_per_atom": 23, "magnetic_order": "none"}, "notes_on_the_results": {"notes": ["Within 1.5 eV of the Fermi level the density of states, per eV and atom and averaged over about 0.1 eV, is highest (0.58) at +0.60 eV. It stays above half of that from −0.38 to +1.43 eV. Within 1.5 eV of the Fermi level it is lowest (0.21) at the lower end of that range.", "The rest of the states lies in shells that aren't named, such as most elements' outer s, or in no orbital, as between the atoms. At the Fermi level it is so large that the named shells are a poor description. Most metals' empty p shells aren't projected on, so their neighbours' counts and shares take in part of that weight."]}, "run_times": {"this_property": ["Our DFT code, r²SCAN single point with density of states, 2 runs (12 atoms, 150 k-points, 1,100-point k-mesh for the density of states): 31 to 33 s each on 16 vCPUs (AMD EPYC).", "Of these, the runs added for the analysis of the shells (methods run: r²SCAN) used 8.8 vCPU-minutes.", "Of these, the runs added for the analysis of the Fermi level (methods run: r²SCAN) used 8.3 vCPU-minutes.", "A calculation may also rest on runs that weren't added for it."]}}